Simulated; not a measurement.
{"formula": "SiO2", "space_group": "C222_1", "property": "effective masses", "method": {"name": "r²SCAN without spin–orbit coupling or phonons, as the bare bands' conductivity masses, averaged over each edge's carriers at 300 K", "program": "The DFT code and BoltzTraP2 26.3.1", "known_error": "In our tests against HSE06 with spin–orbit coupling, r²SCAN's mean masses were 8% off for the electrons of 12 semiconductors and 13% off for the holes of nine, which were mostly too light."}, "notes": ["A carrier's mass is the harmonic mean over directions.", "The distance to the next band is the least at one k-point, among the states within 0.1 eV of the edge.", "Values are capped at 50 mₑ. A heavier mass is only rough, and the interpolation's noise can make it far too light.", "Coordinates of k are in the reciprocal axes of the conventional cell.", "The remaining notes are on the crystal's structure and ground state.", "The gap in r²SCAN is typically 20 to 30% too narrow, by our tests."], "caution": "The crystal's structure or ground state is in some doubt; see the notes after the results.", "structure": {"cell": {"a": 4.931, "b": 8.818, "c": 8.207}, "sites": [["Si", "8c", 0.0909, 0.1638, 0.0629], ["O", "4a", 0.1917, 0, 0], ["O", "4b", 0, 0.1541, 0.25], ["O", "8c", 0.1607, 0.2181, 0.5487]], "relaxed_in": "r²SCAN", "starting_structure": "a calculated one from the Materials Project"}, "values": {"electron_mass_mₑ": 0.56, "electron_masses_by_direction_mₑ": {"along a": 0.55, "along b": 0.56, "along c": 0.56}, "electron_density_of_states_mass_mₑ": 0.55, "effective_density_of_conduction_states_at_300_K_per_cm3": 1e+19, "conduction_bottom_at": "Γ", "distance_to_the_next_conduction_band_eV": 2.05, "hole_mass_mₑ": 2.8, "hole_masses_by_direction_mₑ": {"along c": 1.4, "along a": 2.9, "along b": "over 50"}, "hole_density_of_states_mass_mₑ": 6.8, "effective_density_of_valence_states_at_300_K_per_cm3": 4.5e+20, "valence_top_at": "zone-boundary point k = (0, 1, 0)", "distance_to_the_next_valence_band_eV": 0.05}, "measured": ["Measured on SiO2 (amorphous): electron mass 0.5 m_e (film, tunnelling effective mass, thermally grown thin oxide, Fowler-Nordheim tunnelling)."], "ground_state": {"method": "r²SCAN", "program": "dft", "energy_above_hull_meV_per_atom": 9, "magnetic_order": "none"}, "notes_on_the_results": {"notes": ["The valence band comes within 0.02 eV of its top at Γ too.", "Holes, whose edge lies at the zone-boundary point k = (0, 1, 0): 1.36 mₑ along c, 2.93 along a and 510 along b, with a harmonic mean of 2.79. Their band comes within 0.02 eV of that edge at Γ, where the gap counts as direct. Their density-of-states mass, with all bands and valleys, is 6.83 mₑ. At the edge's own wavevector, the next band lies 0.56 eV lower. Among the states within 0.1 eV of the edge, that vertical distance falls to about 0.05 eV.", "The remaining notes are on the crystal's structure and ground state.", "The crystal's relaxation moved far from the starting structure.", "The crystal lies 9 meV per atom above another structure of this formula, a measured one (COD 9005017) in space group P3_221."]}, "run_times": {"this_property": ["r²SCAN single point with band energies (12 atoms, 48 k-points, bands at 65 k-points): 10 s on 4 vCPUs (AMD EPYC).", "r²SCAN single point with band energies, 4 runs (12 atoms, 48 k-points): from 10 s (bands at 282 k-points) to 21 s (bands at 320 k-points) on 16 vCPUs, summing to 53 s.", "BoltzTraP2, band interpolation and Boltzmann transport (12 atoms, 5 bands, 564 irreducible k-points): 7 s on 4 vCPUs (AMD EPYC).", "Together these used 15 vCPU-minutes."]}}